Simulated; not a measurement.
{"formula": "YRuO3", "space_group": "Pnma", "property": "vacancy", "of": {"defect": "Y vacancy", "charge": 0}, "method": {"name": "r²SCAN supercell, relaxed in a fixed cell", "program": "dft", "known_error": "In 25 pure metals the vacancy's energy was 0.3 eV from the measured one on average and up to 1.1 eV off, and five vacancies other than O's in compounds with a gap were 0.2 to 1.1 eV too low; no alloy or metallic compound was checked, and of magnetic compounds only two oxides, whose O vacancies were 0.3 and 0.9 eV too high."}, "notes": ["Those differ slightly, which adds to the error of any difference between the runs, and can by itself fail a check.", "It is in an antiferromagnetic supercell of 80 atoms that repeats every 10.3 Å.", "In the compound the chemical potential of Y is at most its element's, and wherever it is lower, the vacancy costs less by as much.", "Only the neutral defect was calculated, though in a crystal with a gap a charged one may cost less.", "The remaining notes are on the crystal's structure and ground state.", "r²SCAN can choose the wrong magnetic order, or give one to a crystal that really has none."], "caution": "The crystal's structure or ground state is in some doubt; see the notes after the results.", "structure": {"cell": {"a": 5.897, "b": 7.504, "c": 5.167}, "sites": [["Y", "4c", 0.081, 0.25, 0.4677], ["Ru", "4a", 0, 0, 0], ["O", "4c", 0.4403, 0.25, 0.6303], ["O", "8d", 0.1877, 0.5583, 0.6774]], "relaxed_in": "r²SCAN", "starting_structure": "a calculated one from the Materials Cloud three-dimensional crystals database, as copied in the data set Massive Atomic Diversity"}, "values": {"formation_energy_with_its_atom_put_in_its_element_eV": 7.79, "the_same_with_no_atom_moved_eV": 9.48, "element_as": "hcp Y (space group P6_3/mmc, ferromagnetic in r²SCAN, unlike the real metal; the moments lower that metal by about 40 meV per Y atom)", "change_of_net_moment_muB": 1.0}, "ground_state": {"method": "r²SCAN", "program": "dft", "energy_above_hull_meV_per_atom": 76, "magnetic_order": "antiferromagnetic"}, "notes_on_the_results": {"notes": ["Relaxing moves the nearest atoms: 8 O by 0.06 to 0.17 Å outwards.", "The crystal's gap in r²SCAN is 0.31 eV, and the vacancy leaves 1.0 empty states in it, about 0.2 eV above the valence band.", "A learned potential (PET-OMat) gave DFT its first guess, and found no other low minimum by pushing the atoms around this vacancy. Four further starting structures for DFT had a new bond between two of the vacancy's anions. Those gave no clearly lower form. Also relaxed: the same site from a starting structure with bonded anions, 0.08 eV higher (its largest move is O's 0.21 Å).", "The remaining notes are on the crystal's structure and ground state.", "Without a U, the gap in r²SCAN of a compound with moments on an open d shell can be several times too narrow.", "The ground state leaves out spin–orbit coupling, which is strong on Ru, and can change or remove the moments, and with them the order and any gap."]}, "run_times": {"this_property": ["The learned potential PET-OMat, relaxations of a supercell with a vacancy (79 atoms, 1 defect position): 51 s on 16 vCPUs (Intel Xeon).", "r²SCAN relaxation in a fixed cell, 5 runs (16 k-points, spin-polarised): from 2.5 min (80 atoms, 5 steps) to 12 min (79 atoms, 19 steps) on 16 vCPUs (AMD EPYC), summing to 34 min.", "r²SCAN single point, 10 runs (spin-polarised): from 12 s (20 atoms, 64 k-points) to 4.8 min (79 atoms, 48 k-points) on 16 vCPUs, summing to 20 min.", "r²SCAN relaxation in a fixed cell (79 atoms, 16 k-points, spin-polarised, 11 steps): 39 min on 16 vCPUs (AMD EPYC).", "Together these used 25 vCPU-hours.", "Its runs, timed or not, include those on the perfect crystal, but not any shared ones behind its element's energy."]}}